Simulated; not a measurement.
{"formula": "Ca2Au2Al", "space_group": "C2/c", "property": "Bader charges", "method": {"name": "r²SCAN, with Bader's analysis of the density", "program": "our DFT code", "known_error": "In our tests on over 100 crystals, our DFT code's and VASP's mean charges of an element differed by 0.01 e in the median, and by about 0.3 e at most, in perchlorates, where our DFT code's match a calculation with all the electrons."}, "notes": ["A Bader charge is not an oxidation state: in a salt it's usually smaller, and in an alloy it also counts how the atoms share the space.", "Our own script averages the atoms' charges, and gives any maximum of the density on a bond between two like atoms of a non-metal or metalloid to those atoms.", "Electrons between the atoms, as in an electride, count as an atom's unless the density has a maximum there.", "The values leave out spin–orbit coupling."], "structure": {"cell": {"a": 10.332, "b": 5.834, "c": 7.942, "beta": 103.21}, "sites": [["Ca", "8f", 0.1514, 0.1324, 0.1513], ["Au", "8f", 0.1284, 0.3616, 0.5018], ["Al", "4e", 0, 0.6287, 0.25]], "relaxed_in": "r²SCAN", "starting_structure": "a calculated one, made by putting other elements into a structure from the Materials Project or the Crystallography Open Database and relaxing it with the learned potential PET-OMat"}, "values": {"mean_charges_e": {"Ca": 1.4, "Au": -1.82, "Al": 0.85}, "mean_basin_volumes_Å3": {"Ca": 14.8, "Au": 34.2, "Al": 18.6}}, "ground_state": {"method": "r²SCAN", "program": "our DFT code", "energy_above_hull_meV_per_atom": 53, "magnetic_order": "none"}, "notes_on_the_results": {"notes": ["The remaining notes are on the crystal's structure and ground state.", "Another structure of this formula, one from Alexandria in space group C2/m, lies 9 meV per atom below the crystal."]}, "run_times": {"this_property": ["Our DFT code, r²SCAN single point with Bader charges (10 atoms, 400 k-points): 13 s on 16 vCPUs (AMD EPYC)."]}}